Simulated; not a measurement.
{"title": "Bi in place of P, by its depth in H-covered GaP(001)-2×2", "sort": "surface segregation", "process": "epitaxy on GaP from the vapour, or its doping, pretreatment or contamination", "equation": "Bi (deep) + P (shallow) → Bi (shallow) + P (deep)", "surface": "H-covered GaP(001)-2×2: rows of P dimers. One atom of each dimer bears H.", "series": [{"series": "surface segregation, as the dopant changes (its sublattice: anion sites; crystal: GaP; face: (001)-2×2; cover: H)", "what_changes": "the dopant", "here": "Bi"}, {"series": "surface segregation, as the crystal changes (dopant: Bi; its sublattice: anion sites; face: (001)-2×2; cover: H)", "what_changes": "the crystal", "here": "GaP"}], "method": {"slab": "The slab has 15 atomic layers, and was built at the bulk's r²SCAN+rVV10 lattice constants. Its lowest two layers are held, as is the underside's ending of H on three dangling bonds in four. The top's reconstruction and cover were chosen, and weren't tested against others. The dopant was relaxed from the lattice's sites. No other form, such as an interstitial, was searched for. For this record DFT relaxed all but the 28 held atoms of the slab's 136 (BiGa₅₆P₆₃H₁₆), in a periodic cell of 10.87 by 10.87 Å at 90° (1.18 nm²) that is 32.5 Å high.", "dft": "Plane-wave PAW DFT in our DFT code, with a cutoff of 510 eV (around which the plane waves fade out), a 2×2 mesh of k-points shifted from Γ by 0.5 and 0.5 of a step, Gaussian smearing of 0.02 eV and a dipole correction. Structures were converged on r²SCAN+rVV10's own forces, to 0.03 eV/Å unless a doubt says otherwise, by our optimiser, in which a learned potential only chooses the next point. Each energy is then a single point with a search for lower electronic states, magnetic ones included. The values in HSE06-D3(BJ), rev-vdW-DF2, RPBE and ωB97M-V are such single points on r²SCAN+rVV10's structures, and not those methods' own minima or saddles. RPBE has no dispersion term, so can put a state that dispersion binds, as it does a large adsorbed molecule, far too high.", "search": "Each slab was relaxed by DFT from the built lattice, with no search for rebuilt forms, so a lower form may exist."}, "known_errors": ["This sort of step missed our check against measurements. Against 6 measured segregation enthalpies on Si(001) and Ge(001), r²SCAN+rVV10 was off by 0.29 eV on average (53% of their mean size), and too low in 4. On the same structures the error was 0.30 eV (53%) in HSE06-D3(BJ), 0.26 eV (47%) in rev-vdW-DF2, 0.28 eV (51%) in RPBE. Of 9 differences over 0.3 eV between those cases, r²SCAN+rVV10 had the right sign in 8, and was off by 0.39 eV (72%) on average. The references are all one laboratory's, from growth that may not have reached equilibrium, and no compound was checked.", "On our structures, mostly of non-metals, VASP's single points repeated 133 of r²SCAN+rVV10's barriers to 0.008 eV on average (1% of their mean size), and 159 reaction energies to 0.012 eV (1%). A finer k-mesh moved such values by under 0.01 eV on average (under 1%), and by 0.17 eV at most.", "Segregation energies can depend more on the k-mesh than that average, where the dopant gives a carrier. A dopant can also give its carrier to the surface's own states, and its energy then needn't have levelled off by the deep reference's layer.", "Energies are electronic ones, extrapolated to no smearing, with no zero-point, thermal or entropy terms and no spin–orbit coupling. They hold for this slab and coverage, and the slab's size wasn't varied for this case."], "doubts": ["Some of these results are doubtful; see the notes after them."], "values": [{"quantity": "segregation energy to the top atomic layer (a covered site)", "definition": "The neutral slab's energy with the Bi atom there, less that with it in the ninth atomic layer, so it's negative where the shallower site is favoured. There is one Bi atom to 118 Å² of the face, so neither state is the dilute bulk's. Where a layer has several such sites, the lowest counts. In a covered site the Bi atom starts bonded to that site's H.", "eV": {"r²SCAN+rVV10": -0.45, "HSE06-D3(BJ)": -0.32, "rev-vdW-DF2": -0.46, "RPBE": -0.51, "ωB97M-V": -0.36}, "agreement": "The slab's 4 methods with dispersion agree on the sign, and span 0.14 eV, or 31% of r²SCAN+rVV10's value. RPBE, without dispersion, has the same sign as r²SCAN+rVV10."}, {"quantity": "segregation energy to the top atomic layer (a threefold site next to one anion)", "definition": "As for the value before, at this site.", "eV": {"r²SCAN+rVV10": -1.57, "HSE06-D3(BJ)": -1.45, "rev-vdW-DF2": -1.56, "RPBE": -1.61, "ωB97M-V": -1.49}, "agreement": "The slab's 4 methods with dispersion agree on the sign, and span 0.12 eV, or 8% of r²SCAN+rVV10's value. RPBE, without dispersion, has the same sign as r²SCAN+rVV10."}, {"quantity": "segregation energy to the third atomic layer", "definition": "As for the value before, at this site.", "eV": {"r²SCAN+rVV10": -0.74, "HSE06-D3(BJ)": -0.71, "rev-vdW-DF2": -0.68, "RPBE": -0.67, "ωB97M-V": -0.72}, "agreement": "The slab's 4 methods with dispersion agree on the sign, and span 0.06 eV, or 8% of r²SCAN+rVV10's value. RPBE, without dispersion, has the same sign as r²SCAN+rVV10."}, {"quantity": "segregation energy to the fifth atomic layer", "definition": "As for the value before, at this site.", "eV": {"r²SCAN+rVV10": -0.06, "HSE06-D3(BJ)": -0.06, "rev-vdW-DF2": -0.06, "RPBE": -0.06, "ωB97M-V": -0.06}, "agreement": "The slab's 4 methods with dispersion agree on the sign, and span 0.00 eV. RPBE, without dispersion, has the same sign as r²SCAN+rVV10."}, {"quantity": "segregation energy to the seventh atomic layer", "definition": "As for the value before, at this site.", "eV": {"r²SCAN+rVV10": -0.15, "HSE06-D3(BJ)": -0.15, "rev-vdW-DF2": -0.13, "RPBE": -0.12, "ωB97M-V": -0.15}, "agreement": "The slab's 4 methods with dispersion agree on the sign, and span 0.02 eV, or 13% of r²SCAN+rVV10's value. RPBE, without dispersion, has the same sign as r²SCAN+rVV10."}], "states": {"about": "All of these are r²SCAN+rVV10's, unless a key names another method. An atom's number is its place in the cell, and a bonded neighbour is any atom within about 1.3 times the sum of the covalent radii, which at a saddle can be a mere contact. Bader's charges are left out where their basins were doubtful, and on a slab with covalent bonds between like atoms, where their signs can mislead. Löwdin's are on another scale, and are too positive by the electrons that their orbitals miss, as their mean shows. A slab's gap and edges are those of the whole thin slab at its k-points, surface states and underside included, so they aren't the material's own. Those points omit Γ, so they can overstate even the slab's gap, and serve only to compare states. The dipole is the whole cell's, and is positive where its positive end is on top.", "each": [{"state": "Bi in the top atomic layer (a covered site)", "formula": "BiGa₅₆P₆₃H₁₆", "forms_relaxed_by_dft": 1, "bonded_neighbours_Å": {"Bi4": "H135 1.78, P5 2.65, Ga12 2.72, Ga14 2.72"}, "loewdin_charges_e": {"Bi4": 0.45, "mean of all atoms": 0.03}, "gap_eV": {"r²SCAN+rVV10": 1.86, "HSE06-D3(BJ)": 2.33}, "band_edges_from_the_vacuum_eV": {"r²SCAN+rVV10": {"highest_filled": -5.03, "lowest_empty": -3.17}, "HSE06-D3(BJ)": {"highest_filled": -5.26, "lowest_empty": -2.93}}, "dipole_e_Å": -0.3, "positions_Å": "Bi4 6.27 4.69 26.05; P5 4.40 6.56 26.12; Ga12 5.18 2.66 24.59; Ga14 8.30 5.78 24.59; H135 6.52 4.43 27.79"}, {"state": "Bi in the top atomic layer (a threefold site next to one anion)", "formula": "BiGa₅₆P₆₃H₁₆", "forms_relaxed_by_dft": 1, "bonded_neighbours_Å": {"Bi5": "P4 2.68, Ga13 2.72, Ga16 2.72"}, "loewdin_charges_e": {"Bi5": 0.17, "mean of all atoms": 0.03}, "gap_eV": {"r²SCAN+rVV10": 1.99, "HSE06-D3(BJ)": 2.45}, "band_edges_from_the_vacuum_eV": {"r²SCAN+rVV10": {"highest_filled": -4.9, "lowest_empty": -2.91}, "HSE06-D3(BJ)": {"highest_filled": -5.14, "lowest_empty": -2.68}}, "dipole_e_Å": -0.13, "positions_Å": "P4 6.41 4.55 25.78; Bi5 4.58 6.37 26.51; Ga13 2.89 5.39 24.62; Ga16 5.57 8.07 24.62"}, {"state": "Bi in the third atomic layer", "formula": "BiGa₅₆P₆₃H₁₆", "forms_relaxed_by_dft": 2, "bonded_neighbours_Å": {"Bi18": "Ga10 2.64, Ga12 2.64, Ga28 2.66, Ga26 2.66"}, "loewdin_charges_e": {"Bi18": 0.2, "mean of all atoms": 0.03}, "gap_eV": {"r²SCAN+rVV10": 1.97, "HSE06-D3(BJ)": 2.45}, "band_edges_from_the_vacuum_eV": {"r²SCAN+rVV10": {"highest_filled": -5.09, "lowest_empty": -3.12}, "HSE06-D3(BJ)": {"highest_filled": -5.33, "lowest_empty": -2.88}}, "dipole_e_Å": -0.24, "positions_Å": "Ga10 8.58 -0.17 24.84; Ga12 5.10 2.98 24.84; Bi18 6.84 1.40 23.63; Ga26 5.39 -0.07 21.94; Ga28 8.29 2.87 21.94"}, {"state": "Bi in the fifth atomic layer", "formula": "BiGa₅₆P₆₃H₁₆", "forms_relaxed_by_dft": 2, "bonded_neighbours_Å": {"Bi37": "Ga30 2.59, Ga45 2.60, Ga48 2.60, Ga31 2.63"}, "loewdin_charges_e": {"Bi37": 0.19, "mean of all atoms": 0.03}, "gap_eV": {"r²SCAN+rVV10": 2.0, "HSE06-D3(BJ)": 2.47}, "band_edges_from_the_vacuum_eV": {"r²SCAN+rVV10": {"highest_filled": -5.12, "lowest_empty": -3.12}, "HSE06-D3(BJ)": {"highest_filled": -5.36, "lowest_empty": -2.89}}, "dipole_e_Å": -0.25, "positions_Å": "Ga30 5.62 5.33 21.89; Ga31 2.61 8.35 22.26; Bi37 4.04 6.92 20.58; Ga45 2.59 5.38 19.06; Ga48 5.58 8.36 19.06"}, {"state": "Bi in the seventh atomic layer", "formula": "BiGa₅₆P₆₃H₁₆", "forms_relaxed_by_dft": 2, "bonded_neighbours_Å": {"Bi51": "Ga59 2.61, Ga62 2.61, Ga44 2.61, Ga45 2.61"}, "loewdin_charges_e": {"Bi51": 0.19, "mean of all atoms": 0.03}, "gap_eV": {"r²SCAN+rVV10": 2.01, "HSE06-D3(BJ)": 2.48}, "band_edges_from_the_vacuum_eV": {"r²SCAN+rVV10": {"highest_filled": -5.1, "lowest_empty": -3.09}, "HSE06-D3(BJ)": {"highest_filled": -5.34, "lowest_empty": -2.86}}, "dipole_e_Å": -0.24, "positions_Å": "Ga44 5.66 2.57 19.36; Ga45 2.58 5.67 19.36; Bi51 4.12 4.12 17.92; Ga59 2.63 2.63 16.38; Ga62 5.61 5.61 16.38"}, {"state": "Bi in the ninth atomic layer", "formula": "BiGa₅₆P₆₃H₁₆", "forms_relaxed_by_dft": 2, "bonded_neighbours_Å": {"Bi69": "Ga63 2.60, Ga80 2.60, Ga77 2.60, Ga62 2.61"}, "loewdin_charges_e": {"Bi69": 0.19, "mean of all atoms": 0.03}, "gap_eV": {"r²SCAN+rVV10": 1.98, "HSE06-D3(BJ)": 2.45}, "band_edges_from_the_vacuum_eV": {"r²SCAN+rVV10": {"highest_filled": -5.08, "lowest_empty": -3.1}, "HSE06-D3(BJ)": {"highest_filled": -5.33, "lowest_empty": -2.88}}, "dipole_e_Å": -0.24, "positions_Å": "Ga62 5.61 5.34 16.68; Ga63 2.62 8.34 16.61; Bi69 4.13 6.82 15.14; Ga77 2.62 5.34 13.62; Ga80 5.63 8.32 13.62"}]}, "notes_on_the_results": {"doubts": ["As DFT relaxed the state “Bi in the top atomic layer (a covered site)”, Bi4–P19 and Bi4–P22 parted."]}, "run_times": ["r²SCAN+rVV10 relaxation in our DFT code, with the learned potential PET-MAD choosing the steps, 10 runs (136 atoms): 133 to 393 s each on 16 vCPUs (AMD EPYC, Intel Xeon).", "r²SCAN+rVV10 single point in our DFT code, with a search for lower electronic states, 10 runs (136 atoms): 181 to 628 s each on 16 vCPUs (AMD EPYC, Intel Xeon).", "rev-vdW-DF2 single point in our DFT code, with a search for lower electronic states, 6 runs (136 atoms): 119 to 283 s each on 16 vCPUs (AMD EPYC, Intel Xeon).", "RPBE single point in our DFT code, with a search for lower electronic states, 6 runs (136 atoms): 111 to 401 s each on 16 vCPUs (AMD EPYC, Intel Xeon).", "HSE06-D3(BJ) single point in our DFT code, with a search for lower electronic states, 6 runs (136 atoms): 1,020 to 2,610 s each on 16 vCPUs (AMD EPYC, Intel Xeon).", "a run of our DFT code that needed more memory, 6 runs (136 atoms): 954 to 3,296 s each on 16 vCPUs (AMD EPYC, Intel Xeon).", "ωB97M-V single point in our DFT code, with a search for lower electronic states, 5 runs (136 atoms): 70 to 76 s each on one H100.", "ωB97M-V single point in our DFT code, with a search for lower electronic states (136 atoms): 1,929 s on 32 vCPUs (AMD EPYC)."]}